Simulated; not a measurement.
{"formula": "K2GeF6", "space_group": "P-3m1", "property": "point defect", "of": {"defect": "Sr on K's site"}, "method": {"name": "HSE06 supercell at one k-point, with the atoms held where r²SCAN left them after a search in PBEsol, and corrected for its size", "program": "VASP 6.6.1, with our DFT code for the band gap and the permittivities, and pydefect 0.10.1 for the correction"}, "notes": ["Charges from +1 to −1 were calculated, in a supercell of 54 atoms whose images lie 9.7 Å apart. There, at one mean-value k-point, away from Γ, VASP relaxed eleven defect structures with PBEsol, and then, with r²SCAN, the best at each charge that the defect held. A relaxation stops, often at its first step in the second functional, once it is predicted to gain under 4 meV more in the first or 8 meV in the second, and that gain is counted. One that runs out of steps may have up to 50 meV left. The size correction (after Kumagai and Oba) uses a static permittivity of 5.7 to 7.5 by axis.", "This Sr has its usual valence at a charge of +1, so at −1 the last electrons may be trapped on the host's atoms beside it. Only the nearest neighbours are listed, so longer bonds may be left out.", "The remaining notes are on the crystal's structure and ground state.", "The gap of a halide in r²SCAN is typically 25 to 35% too narrow, by our tests."], "caution": "Some of these results are doubtful; see the notes after them.", "values": {"host_band_gap_eV": 8.74, "stable_charges": [1, -1], "transition_levels": [{"charges": "+1/-1", "above_valence_band_eV": 7.04, "below_conduction_band_eV": 1.71}]}, "structure": {"cell": {"a": 5.61, "c": 4.614}, "sites": [["K", "2d", "1/3", "2/3", 0.2991], ["Ge", "1a", 0, 0, 0], ["F", "6i", 0.1539, 0.8461, 0.7805]], "relaxed_in": "r²SCAN", "starting_structure": "a measured one from the Crystallography Open Database"}, "ground_state": {"method": "r²SCAN", "program": "our DFT code", "energy_above_hull_meV_per_atom": 0, "magnetic_order": "none"}, "notes_on_the_results": {"notes": ["VASP then ran HSE06 on three of the defect's structures and on the perfect cell, with the atoms held. Those are the states that were stable in r²SCAN or might become so, and the hybrid hasn't tested any other charge. The valence-band top is the perfect cell's highest level, moved by r²SCAN's step from its k-point to the true top, and the gap of 8.7 eV is HSE06's by our DFT code.", "As the Fermi level rises through the gap, the defect's charge goes from +1 to −1. (+1/−1) lies 7.04 eV above the valence-band top and 1.71 eV below the conduction-band bottom. It takes more than one electron at once (negative U), and there the charge 0 lies 0.54 eV higher.", "Counting from the valence-band top, the study from r²SCAN's energies, in the same gap, has (+1/0) at 6.23 eV; (0/−1) unsettled at 7.85 eV. That study's energy at a charge of 0 isn't plain r²SCAN's, whose self-interaction tends to spread a carrier. The trapped electron's energy is taken from its orbital, as calculated in the same structure without that carrier. Not all of that study's levels are settled.", "At a charge of +1, it has 12 F at 2.68 to 2.90 Å, where K had 12 F at 2.82 to 2.96 Å. At a charge of −1, it has 11 F at 2.42 to 2.99 Å, where K had 12 F at 2.82 to 2.96 Å (of which 1 F is now 3.03 Å away), and lies 0.3 Å off the site.", "With self-interaction taken out, the study in r²SCAN traps an electron 2.51 eV from the conduction-band bottom, at a charge of 0. Methods can differ by half an eV or more on such a carrier, even on one structure.", "HSE06 often makes so wide a gap too narrow, by a few tenths of an eV or, in the widest, by over 2 eV, so levels may lie further from one edge or both than is given, and one just inside the true gap may be missed."], "on_the_method": {"known_error": "Twenty donors' levels were 0.13 eV from measured ones on average, but the eight deeper than 0.1 eV were 0.3 off and the worst 1.2."}}, "run_times": {"this_property": ["Our DFT code, r²SCAN single point (9 atoms, 80 k-points): 5 s on 4 vCPUs (AMD EPYC).", "Our DFT code, HSE06 single point with band energies (9 atoms, 48 k-points, bands at 2 k-points): 18 s on 16 vCPUs (AMD EPYC).", "Our DFT code, r²SCAN single point with band energies (9 atoms, 175 k-points, bands at 4 k-points): 7 s on 4 vCPUs (AMD EPYC).", "Our DFT code, r²SCAN DFPT Γ-point phonons, permittivity and Born charges with their ground state (9 atoms, 80 k-points, further k-points of its own for the field's response): 13 s on 16 vCPUs (AMD EPYC).", "pydefect, finite-size charge corrections, 16 runs: 2 to 3 s each on 4 vCPUs, summing to 35 s.", "Its runs, timed or not, include those on the perfect crystal, and the semilocal search for the defect's structures."]}}